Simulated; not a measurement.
{"formula": "CaSnO3", "space_group": "R-3", "property": "point defect", "of": {"defect": "O vacancy"}, "method": {"name": "r²SCAN supercell at one k-point, searched from several starting structures in PBEsol, corrected for its size, and set against HSE06's band edges", "program": "VASP 6.6.1, with our DFT code for the band edges and the permittivity, and pydefect 0.10.1 for the correction", "known_error": "Seven anion vacancies' levels were 0.6 eV from measured ones on average; formation energies were 0.5 eV off for Schottky and Frenkel pairs, nearly all in halides, and a like calculation of neutral oxygen vacancies was 0.8 eV off."}, "notes": ["Charges from +2 to 0 were calculated, in a supercell of 60 atoms whose images lie 9.8 Å apart. There, at one mean-value k-point, away from Γ, VASP relaxed six defect structures with PBEsol, and then, with r²SCAN, the best at each charge that the defect held. A relaxation stops, often at its first step in the second functional, once it is predicted to gain under 4 meV more in the first or 8 meV in the second, and that gain is counted. One that runs out of steps may have up to 50 meV left. The size correction (after Kumagai and Oba) uses a static permittivity of 10.1.", "The remaining notes are on the crystal's structure and ground state.", "A real form can lie above another if it is made at high pressure or temperature. DFT can also misrank two forms, as r²SCAN puts rutile above anatase, and hcp Co above bcc.", "The gap in r²SCAN is typically 20 to 30% too narrow, by our tests."], "caution": "Some of these results are doubtful; see the notes after them.", "structure": {"cell": {"a": 5.502, "c": 15.3}, "sites": [["Ca", "6c", 0, 0, 0.1376], ["Sn", "6c", 0, 0, 0.3456], ["O", "18f", 0.0195, 0.3885, 0.924]], "relaxed_in": "r²SCAN", "starting_structure": "a measured one from the Crystallography Open Database"}, "values": {"host_band_gap_eV": 4.79, "stable_charges": [2, 1, 0], "further_charges_may_be_stable": true, "transition_levels": [{"charges": "+2/+1", "above_valence_band_eV": 2.62, "below_conduction_band_eV": 2.18}, {"charges": "+1/0", "above_valence_band_eV": 2.88, "below_conduction_band_eV": 1.91}], "formation_energy_with_fermi_level_at_valence_band_top_eV": {"+2": -3.62, "+1": -1.0, "0": 1.88}, "formation_energy_with_fermi_level_in_mid_gap_eV": 1.17, "growth_for_these_energies": {"favours_the_defect": "most", "chemical_potentials_from_elements_at_0_K_eV": {"O": -2.87}, "in_equilibrium_with": ["elemental Sn", "solid Ca₂SnO₄ from the Materials Project"]}, "opposite_growth": {"chemical_potentials_from_elements_at_0_K_eV": {"O": -1.1}, "in_equilibrium_with": ["O₂ gas at 1000 K and 1 bar"], "adds_to_formation_energy_eV": 1.77}, "unpaired_electrons": {"+2": 0, "+1": 1, "0": 0}, "capture_of_a_carrier": {"charge_before": 1, "captures": "hole", "zero_phonon_line_eV": 2.62, "relaxation_energy_eV": 1.27, "mean_phonon_energy_meV": 43, "huang_rhys_factor": 29.4, "classical_barrier_to_nonradiative_capture_eV": 0.36, "emission_peak_if_radiative_eV": 1.35, "emission_width_at_300_K_eV": 0.67}}, "ground_state": {"method": "r²SCAN", "program": "our DFT code", "energy_above_hull_meV_per_atom": 13, "magnetic_order": "none"}, "notes_on_the_results": {"notes": ["Aligned by the mean electrostatic potential, HSE06's valence-band top lies 0.77 eV below r²SCAN's, and its conduction-band bottom 0.23 eV above r²SCAN's, whose gap is 3.80 eV with the supercell's settings. These values leave out spin–orbit coupling, which hardly changes the ground state's gap. Unless it is said below, a deep level stays put while those edges move, so its depth changes by that edge's shift.", "At a charge of +2, its 2 nearest Sn (at first 2.06 to 2.12 Å away) move about 0.25 Å outwards, and its 2 nearest Ca (at first 2.29 to 2.46 Å away) move about 0.2 Å outwards. At a charge of +1, with one unpaired electron and 47% of the atoms' spin on one Sn and one O, its 2 nearest Sn (at first 2.06 to 2.12 Å away) move about 0.05 Å outwards, and its 2 nearest Ca (at first 2.29 to 2.46 Å away) move about 0.1 Å outwards. At a charge of 0, its 2 nearest Sn (at first 2.06 to 2.12 Å away) move by up to 0.2 Å inwards, and its 2 nearest Ca (at first 2.29 to 2.46 Å away) move about 0.05 Å outwards.", "At a charge of +1 the defect can capture a hole from the valence-band top, which frees 2.62 eV. The atoms then move, by 3.9 amu^½ Å in mass-weighted distance, and give 1.27 eV to phonons, so the emission peaks at 1.35 eV. Of that relaxation, 0.35 eV is the correction for the cell's size, mostly for the ions' polarisation beyond it. The motion and its forces are only those within the cell. By the forces that set off that motion, the phonons' mean energy is 43 meV, and so the Huang–Rhys factor is 29. That makes the band 0.55 eV wide at half its height in the cold, and 0.67 eV at 300 K. The two states' parabolas cross 0.36 eV up, which is the classical barrier to capture without light. Any error in HSE06's gap passes into these energies. Stiff modes rule the phonons' mean energy, so the Huang–Rhys factor is a lower bound. The hole is taken from its band's edge, though by this method it first traps itself in this crystal, by 0.66 eV, which would lower the zero-phonon line by as much. In our tests in GaN, this method's emission peaks were 0.15 to 0.9 eV too low.", "No run was made at a negative charge, since the search stops where PBEsol shows no level of the defect's own for more electrons, so such a state isn't ruled out.", "O₂ is taken as no richer than at 1000 K and 1 bar, and all else is at 0 K. With the Fermi level less than 1.81 eV above the valence-band top its energy is below zero, so it would form until it had pushed the Fermi level back.", "HSE06 often makes so wide a gap too narrow, by a few tenths of an eV or, in the widest, by over 2 eV, so levels may lie further from one edge or both than is given, and one just inside the true gap may be missed. The edges' error also passes into the formation energies of charged states, and of those with a shallow or localised carrier.", "The remaining notes are on the crystal's structure and ground state.", "The crystal lies 13 meV per atom above another structure of this formula, a measured one (COD 9015404) in space group Pnma."]}, "run_times": {"this_property": ["Our DFT code, HSE06 single point with band energies (10 atoms, 50 k-points, bands at 2 k-points): 24 s on 16 vCPUs (AMD EPYC).", "Our DFT code, r²SCAN single point with band energies (10 atoms, 196 k-points, bands at 4 k-points): 8 s on 4 vCPUs (AMD EPYC).", "Our DFT code, r²SCAN DFPT Γ-point phonons, permittivity and Born charges with their ground state (10 atoms, 4×4×4 k-mesh, further k-points of its own for the field's response): 13 s on 16 vCPUs (AMD EPYC).", "pydefect, finite-size charge corrections, 8 runs: 1 to 2 s each on 4 vCPUs (AMD EPYC), summing to 15 s.", "Its runs, timed or not, include those on the perfect crystal, and any on an element, but not those behind its hull of competing phases."]}}